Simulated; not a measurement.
{"material": "Ag(111) on Co-ended CoSi(111) (FeSi structure)", "family": "metal films on silicides and a germanide", "design": {"metal": "Ag(111)", "substrate": "CoSi(111):Co"}, "interface": "Ag(111) on Co-ended CoSi(111) (FeSi structure)", "metal_structure": "fcc", "model": "A clean film on a clean face, at 0 K. It is strained to a common cell with at least six of its atoms to a layer, and never to a smaller one or a multiple of that, even where the two lattices match, so it usually meets the face at many different sites. The work of adhesion is the work to part them, or twice the metal's surface energy if that is less. The contact angle follows from it by the Young–Dupré equation.", "method": "r²SCAN+rVV10 with PAW at 450 eV, in the DFT code. The learned potential PET-MAD searched for the face's reconstruction and the film's placing, and DFT relaxed the lowest that it found, with the ceramic's lower half held and the film's outer layers rigid. There is no dipole correction. Each material's crystal and surface energy, and an insulator's band edges, were calculated once beforehand, and aren't among this design's timed runs.", "check_against_measurements": {"summary": "No measurement of wetting was found for these crystals, so the values are unchecked. On insulating oxides and halides, the same method's changes were 0.73 J/m² off, against 0.84 for predicting none.", "properties": {}}, "warnings": ["This face's ending names its highest atoms, or an ionic crystal's highest cation, which needn't make up its whole outer plane."], "caution": "Some of these results are doubtful; see the notes after them.", "work_of_adhesion_J_per_m2": 2.16, "work_to_part_J_per_m2": 2.16, "work_to_part_before_sides_relax_J_per_m2": 2.37, "work_to_part_by_PET_MAD_J_per_m2": 1.66, "given_back_as_sides_relax_J_per_m2": {"film": 0.18, "ceramic": 0.04}, "contact_angle_degrees": 42, "metal_surface_energy_J_per_m2": 1.24, "ceramic_surface_energy_mean_of_both_faces_J_per_m2": 2.83, "first_layer_above_highest_ceramic_atom_angstrom": 1.76, "first_layer_to_nearest_ceramic_atom": {"Ag–Co": {"least_angstrom": 2.47, "mean_angstrom": 2.82, "film_atoms": 13, "film_atoms_near_the_least": 6, "near_means_within_angstrom": 0.35}, "Ag–Si": {"least_angstrom": 2.51, "mean_angstrom": 2.72, "film_atoms": 13, "film_atoms_near_the_least": 10, "near_means_within_angstrom": 0.35}}, "in_the_top_angstrom_of_a_cell_of_the_bare_face": "1 Co and 3 Si", "area_angstrom2": 99.5, "film_principal_strains": [0.0316, 0.0316], "angle_as_laid_between_film_shortest_in_plane_bond_and_face_shortest_repeat_degrees": 16.1, "k_mesh": [3, 3, 1], "crystals": ["CoSi is indexed in P213, with a = 4.376 Å, as DFT relaxed it. It started from the Crystallography Open Database's entry 1010036, which PET-MAD relaxed first."], "structure_relaxed_by_PET_MAD": {"cell_angstrom": [[-9.282, -5.359, 0.0], [0.0, -10.718, 0.0], [0.0, 0.0, 29.492]], "elements": ["Co", "Co", "Co", "Si", "Si", "Si", "Si", "Si", "Si", "Si", "Si", "Si", "Co", "Co", "Co", "Co", "Co", "Co", "Co", "Co", "Co", "Si", "Si", "Si", "Co", "Co", "Co", "Si", "Si", "Si", "Si", "Si", "Si", "Si", "Si", "Si", "Co", "Co", "Co", "Co", "Co", "Co", "Co", "Co", "Co", "Si", "Si", "Si", "Co", "Co", "Co", "Si", "Si", "Si", "Si", "Si", "Si", "Si", "Si", "Si", "Co", "Co", "Co", "Co", "Co", "Co", "Co", "Co", "Co", "Si", "Si", "Si", "Co", "Co", "Co", "Si", "Si", "Si", "Si", "Si", "Si", "Si", "Si", "Si", "Co", "Co", "Co", "Co", "Co", "Co", "Co", "Co", "Co", "Si", "Si", "Si", "Ag", "Ag", "Ag", "Ag", "Ag", "Ag", "Ag", "Ag", "Ag", "Ag", "Ag", "Ag", "Ag", "Ag", "Ag", "Ag", "Ag", "Ag", "Ag", "Ag", "Ag", "Ag", "Ag", "Ag", "Ag", "Ag", "Ag", "Ag", "Ag", "Ag", "Ag", "Ag", "Ag", "Ag", "Ag", "Ag", "Ag", "Ag", "Ag", "Ag", "Ag", "Ag", "Ag", "Ag", "Ag", "Ag", "Ag", "Ag", "Ag", "Ag", "Ag", "Ag"], "positions_angstrom": [[0.056, -3.534, 15.166], [-6.181, -14.365, 15.165], [-3.163, -8.903, 15.171], [-2.482, -10.973, 14.664], [-8.692, -11.013, 14.661], [-5.55, -5.67, 14.594], [-2.075, -3.086, 14.663], [-8.282, -13.765, 14.663], [-5.226, -8.434, 14.589], [-4.727, -12.743, 14.662], [-1.593, -7.382, 14.669], [-7.783, -7.338, 14.598], [-0.692, -1.382, 13.856], [-6.869, -12.125, 13.864], [-3.759, -6.756, 13.824], [-7.063, -9.447, 13.827], [-3.944, -4.072, 13.853], [-0.877, -9.426, 13.869], [-1.536, -5.25, 13.864], [-7.741, -5.242, 13.829], [-4.645, -10.63, 13.856], [-0.003, -3.572, 13.002], [-6.188, -14.29, 13.001], [-3.092, -8.934, 13.004], [-3.094, -12.506, 12.794], [-0.0, -7.148, 12.781], [-6.188, -7.148, 12.773], [-2.505, -3.908, 12.112], [-8.702, -14.628, 12.114], [-5.606, -9.282, 12.1], [-5.224, -11.954, 12.113], [-2.126, -6.587, 12.112], [-8.327, -6.583, 12.101], [-1.551, -10.937, 12.115], [-7.734, -10.943, 12.112], [-4.63, -5.576, 12.099], [-0.652, -4.986, 11.308], [-6.839, -4.986, 11.305], [-3.745, -10.347, 11.313], [-0.899, -2.3, 11.312], [-7.084, -13.019, 11.307], [-3.99, -7.662, 11.305], [-7.733, -8.792, 11.306], [-4.636, -3.432, 11.312], [-1.543, -8.794, 11.309], [-3.093, -1.785, 10.491], [0.001, -7.145, 10.486], [-6.187, -7.144, 10.481], [-6.188, -10.718, 10.261], [-3.094, -5.359, 10.261], [0.0, 0.0, 10.261], [-8.698, -7.464, 9.543], [-5.604, -12.823, 9.543], [-2.51, -7.464, 9.543], [-8.303, -10.171, 9.544], [-5.209, -4.812, 9.544], [-2.115, -10.171, 9.544], [-1.563, -3.802, 9.543], [-7.751, -14.52, 9.543], [-4.657, -9.161, 9.543], [-3.764, -3.172, 8.772], [-0.67, -8.531, 8.772], [-6.858, -8.531, 8.772], [-3.959, -11.231, 8.772], [-0.865, -5.872, 8.772], [-7.053, -5.872, 8.772], [-1.558, -1.675, 8.772], [-7.746, -12.393, 8.772], [-4.652, -7.034, 8.772], [-6.188, -10.718, 8.02], [-3.094, -5.359, 8.02], [-9.282, -5.359, 8.02], [-9.282, -8.932, 7.8], [-6.188, -3.573, 7.8], [-3.094, -8.932, 7.8], [-2.543, -11.051, 6.868], [-8.731, -11.051, 6.868], [-5.637, -5.692, 6.868], [-2.11, -2.99, 6.869], [-8.298, -13.708, 6.869], [-5.204, -8.349, 6.869], [-4.628, -12.755, 6.868], [-1.534, -7.396, 6.868], [-7.722, -7.396, 6.868], [-0.607, -1.396, 6.369], [-6.795, -12.114, 6.369], [-3.701, -6.755, 6.369], [-7.093, -9.494, 6.369], [-3.999, -4.135, 6.369], [-0.905, -9.494, 6.369], [-1.581, -5.187, 6.368], [-7.769, -5.187, 6.368], [-4.675, -10.546, 6.368], [-9.282, -8.932, 5.5], [-6.188, -3.573, 5.5], [-3.093, -8.932, 5.5], [-10.321, -20.559, 17.183], [-7.87, -18.257, 17.117], [-5.708, -16.238, 17.112], [-13.057, -19.512, 16.752], [-10.632, -17.621, 16.754], [-9.296, -23.218, 16.911], [-7.219, -20.976, 16.657], [-5.036, -19.12, 17.109], [-12.287, -22.554, 16.653], [-8.378, -15.434, 16.641], [-6.485, -23.681, 17.186], [-13.48, -27.188, 16.754], [-11.077, -25.443, 17.186], [-11.866, -20.77, 19.338], [-9.586, -18.784, 19.309], [-7.401, -16.624, 19.337], [-5.311, -14.493, 19.308], [-12.399, -17.878, 19.172], [-10.981, -23.548, 19.276], [-8.742, -21.619, 19.278], [-6.691, -19.524, 19.339], [-13.822, -22.828, 19.338], [-10.166, -26.686, 19.346], [-8.197, -24.526, 19.273], [-5.884, -22.246, 19.342], [-13.01, -25.703, 19.303], [-13.353, -21.175, 21.639], [-11.211, -19.114, 21.639], [-9.069, -17.053, 21.639], [-6.927, -14.992, 21.639], [-4.785, -12.931, 21.639], [-12.639, -24.061, 21.639], [-10.497, -22.0, 21.639], [-8.355, -19.939, 21.639], [-6.213, -17.878, 21.639], [-11.925, -26.947, 21.639], [-9.783, -24.886, 21.639], [-7.641, -22.824, 21.639], [-5.499, -20.763, 21.639], [-10.021, -20.351, 23.992], [-7.879, -18.29, 23.992], [-5.737, -16.228, 23.992], [-12.877, -19.526, 23.992], [-10.735, -17.465, 23.992], [-9.307, -23.237, 23.992], [-7.165, -21.175, 23.992], [-5.023, -19.114, 23.992], [-12.163, -22.412, 23.992], [-8.593, -15.404, 23.992], [-6.451, -24.061, 23.992], [-13.591, -27.359, 23.992], [-11.449, -25.298, 23.992]]}, "structure_relaxed_by_DFT": {"cell_angstrom": [[-9.282, -5.359, 0.0], [0.0, -10.718, 0.0], [0.0, 0.0, 29.492]], "elements": ["Co", "Co", "Co", "Si", "Si", "Si", "Si", "Si", "Si", "Si", "Si", "Si", "Co", "Co", "Co", "Co", "Co", "Co", "Co", "Co", "Co", "Si", "Si", "Si", "Co", "Co", "Co", "Si", "Si", "Si", "Si", "Si", "Si", "Si", "Si", "Si", "Co", "Co", "Co", "Co", "Co", "Co", "Co", "Co", "Co", "Si", "Si", "Si", "Co", "Co", "Co", "Si", "Si", "Si", "Si", "Si", "Si", "Si", "Si", "Si", "Co", "Co", "Co", "Co", "Co", "Co", "Co", "Co", "Co", "Si", "Si", "Si", "Co", "Co", "Co", "Si", "Si", "Si", "Si", "Si", "Si", "Si", "Si", "Si", "Co", "Co", "Co", "Co", "Co", "Co", "Co", "Co", "Co", "Si", "Si", "Si", "Ag", "Ag", "Ag", "Ag", "Ag", "Ag", "Ag", "Ag", "Ag", "Ag", "Ag", "Ag", "Ag", "Ag", "Ag", "Ag", "Ag", "Ag", "Ag", "Ag", "Ag", "Ag", "Ag", "Ag", "Ag", "Ag", "Ag", "Ag", "Ag", "Ag", "Ag", "Ag", "Ag", "Ag", "Ag", "Ag", "Ag", "Ag", "Ag", "Ag", "Ag", "Ag", "Ag", "Ag", "Ag", "Ag", "Ag", "Ag", "Ag", "Ag", "Ag", "Ag"], "positions_angstrom": [[0.07, -3.527, 15.145], [-6.184, -14.382, 15.143], [-3.18, -8.895, 15.144], [-2.492, -10.968, 14.659], [-8.707, -11.012, 14.646], [-5.566, -5.665, 14.545], [-2.069, -3.083, 14.658], [-8.278, -13.755, 14.646], [-5.22, -8.428, 14.543], [-4.732, -12.751, 14.655], [-1.591, -7.394, 14.646], [-7.787, -7.35, 14.546], [-0.698, -1.38, 13.862], [-6.87, -12.116, 13.881], [-3.757, -6.749, 13.831], [-7.063, -9.454, 13.834], [-3.944, -4.069, 13.858], [-0.873, -9.433, 13.883], [-1.548, -5.251, 13.881], [-7.752, -5.239, 13.833], [-4.649, -10.632, 13.859], [-0.009, -3.578, 12.982], [-6.19, -14.284, 12.981], [-3.088, -8.937, 12.982], [-3.096, -12.506, 12.798], [-0.002, -7.147, 12.781], [-6.19, -7.147, 12.768], [-2.513, -3.913, 12.104], [-8.709, -14.632, 12.102], [-5.612, -9.288, 12.082], [-5.228, -11.946, 12.103], [-2.131, -6.581, 12.101], [-8.334, -6.576, 12.082], [-1.545, -10.938, 12.105], [-7.73, -10.944, 12.101], [-4.624, -5.575, 12.081], [-0.651, -4.994, 11.305], [-6.834, -4.989, 11.298], [-3.738, -10.355, 11.308], [-0.912, -2.305, 11.308], [-7.094, -13.019, 11.304], [-3.998, -7.666, 11.297], [-7.736, -8.783, 11.298], [-4.635, -3.418, 11.307], [-1.54, -8.785, 11.305], [-3.094, -1.787, 10.497], [-0.0, -7.146, 10.492], [-6.189, -7.146, 10.486], [-6.188, -10.718, 10.261], [-3.094, -5.359, 10.261], [0.0, 0.0, 10.261], [-8.698, -7.464, 9.543], [-5.604, -12.823, 9.543], [-2.51, -7.464, 9.543], [-8.303, -10.171, 9.544], [-5.209, -4.812, 9.544], [-2.115, -10.171, 9.544], [-1.563, -3.802, 9.543], [-7.751, -14.52, 9.543], [-4.657, -9.161, 9.543], [-3.764, -3.172, 8.772], [-0.67, -8.531, 8.772], [-6.858, -8.531, 8.772], [-3.959, -11.231, 8.772], [-0.865, -5.872, 8.772], [-7.053, -5.872, 8.772], [-1.558, -1.675, 8.772], [-7.746, -12.393, 8.772], [-4.652, -7.034, 8.772], [-6.188, -10.718, 8.02], [-3.094, -5.359, 8.02], [-9.282, -5.359, 8.02], [-9.282, -8.932, 7.8], [-6.188, -3.573, 7.8], [-3.094, -8.932, 7.8], [-2.543, -11.051, 6.868], [-8.731, -11.051, 6.868], [-5.637, -5.692, 6.868], [-2.11, -2.99, 6.869], [-8.298, -13.708, 6.869], [-5.204, -8.349, 6.869], [-4.628, -12.755, 6.868], [-1.534, -7.396, 6.868], [-7.722, -7.396, 6.868], [-0.607, -1.396, 6.369], [-6.795, -12.114, 6.369], [-3.701, -6.755, 6.369], [-7.093, -9.494, 6.369], [-3.999, -4.135, 6.369], [-0.905, -9.494, 6.369], [-1.581, -5.187, 6.368], [-7.769, -5.187, 6.368], [-4.675, -10.546, 6.368], [-9.282, -8.932, 5.5], [-6.188, -3.573, 5.5], [-3.093, -8.932, 5.5], [-10.346, -20.591, 17.115], [-7.871, -18.232, 17.052], [-5.684, -16.246, 17.051], [-13.059, -19.512, 16.748], [-10.636, -17.628, 16.751], [-9.304, -23.231, 16.872], [-7.262, -20.976, 16.699], [-5.057, -19.139, 17.05], [-12.272, -22.597, 16.695], [-8.362, -15.405, 16.684], [-6.499, -23.649, 17.123], [-13.481, -27.194, 16.746], [-11.061, -25.457, 17.125], [-11.883, -20.772, 19.248], [-9.594, -18.799, 19.205], [-7.385, -16.619, 19.246], [-5.314, -14.479, 19.206], [-12.396, -17.875, 19.1], [-10.976, -23.548, 19.188], [-8.74, -21.628, 19.186], [-6.705, -19.521, 19.246], [-13.818, -22.841, 19.247], [-10.145, -26.703, 19.253], [-8.197, -24.526, 19.187], [-5.878, -22.23, 19.251], [-12.997, -25.705, 19.207], [-13.349, -21.172, 21.508], [-11.207, -19.111, 21.508], [-9.065, -17.05, 21.508], [-6.923, -14.988, 21.508], [-4.781, -12.927, 21.508], [-12.635, -24.058, 21.508], [-10.493, -21.996, 21.508], [-8.351, -19.935, 21.508], [-6.209, -17.874, 21.508], [-11.921, -26.943, 21.508], [-9.779, -24.882, 21.508], [-7.637, -22.821, 21.508], [-5.495, -20.76, 21.508], [-10.017, -20.347, 23.861], [-7.875, -18.286, 23.861], [-5.733, -16.225, 23.861], [-12.873, -19.523, 23.861], [-10.731, -17.462, 23.861], [-9.303, -23.233, 23.861], [-7.161, -21.172, 23.861], [-5.019, -19.111, 23.861], [-12.159, -22.409, 23.861], [-8.589, -15.401, 23.861], [-6.447, -24.058, 23.861], [-13.587, -27.355, 23.861], [-11.445, -25.294, 23.861]]}, "notes_on_the_results": {"known_limit": "The work to part is the strained film's, while the metal's surface energy is the unstrained one. The contact angle, the cap on the work of adhesion and any interface energy therefore mix the two, and may be biased where the strain changes the film's area by over 5%, as it does in this cell. The size of that bias wasn't calculated. "}, "run_times": ["search of a film's placings with PET-MAD (148 atoms): 117 s on 16 vCPUs (AMD EPYC).", "r²SCAN+rVV10 relaxation of a slab, 5 runs (52 to 148 atoms): 60 to 453 s each on 16 vCPUs (AMD EPYC, Intel Xeon)."]}